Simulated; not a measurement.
{"series": "dissociative adsorption, as the site's atoms change (reaction: Ga(CH₃)₃(g) → Ga(CH₃)₂* + CH₃*; crystal: GaAs; face: (110); cover of the other sites: none; site: two bonded surface atoms)", "what_changes": "the site's atoms", "about": "These values are gathered from the members' own records, and the series may have further members that aren't given here. A pair of members is compared in the methods that have both. The methods disagree on it if two put it in opposite orders, each by more than any stated margin, and it's otherwise too close to tell if one is within that margin. Signs are counted likewise. A percentage is null where the mean size is within the margin. Agreement between methods doesn't show that they're right.", "quantities": [{"quantity": "the barrier from the lowest earlier minimum on the surface to the saddle, in eV", "methods_and_checks": ["Plane-wave PAW DFT on slabs in the DFT code, with no zero-point terms. A learned potential proposed the structures, r²SCAN+rVV10 converged them, and any other method is a single point on those. This sort of step missed our check against measurements. Against 3 measured activation energies of hydrides' and HCl's sticking on Si(001) and Ge(001), with zero-point terms added and the lowest of our mechanisms for each, r²SCAN+rVV10 was off by 0.33 eV on average (98% of their mean size), and too low in each. On the same structures the error was 0.26 eV (77%) in HSE06-D3(BJ), 0.21 eV (62%) in rev-vdW-DF2, 0.19 eV (57%) in RPBE. An apparent activation energy of sticking is only a rough measure of the saddle's energy from the gas. RPBE has no dispersion term, so can put a state that dispersion binds, as it does a large adsorbed molecule, far too high. The methods' agreement is therefore also counted without it."], "members": [{"member": "at two bonded surface atoms (bare Al and bare As)", "note": "A path with no barrier was found."}, {"member": "at two bonded surface atoms (bare Ga and bare As)", "note": "A path with no barrier was found."}, {"member": "at two bonded surface atoms (bare Ga and bare Bi)", "note": "Its own record lists a doubt.", "r²SCAN+rVV10": 0.19, "HSE06-D3(BJ)": 0.18, "rev-vdW-DF2": 0.21, "RPBE": 0.19, "ωB97M-V": 0.23}, {"member": "at two bonded surface atoms (bare Ga and bare N)", "note": "A path with no barrier was found."}, {"member": "at two bonded surface atoms (bare Ga and bare P)", "note": "A path with no barrier was found."}, {"member": "at two bonded surface atoms (bare Ga and bare Sb)", "r²SCAN+rVV10": 0.22, "HSE06-D3(BJ)": 0.24, "rev-vdW-DF2": 0.25, "RPBE": 0.21, "ωB97M-V": 0.23}, {"member": "at two bonded surface atoms (bare In and bare As)", "note": "No path was found."}], "agreement": {"margin": 0.03, "all methods but RPBE": {"on_each_member's_sign": {"agree": 2, "disagree": 0}, "on_each_pair's_order": {"agree": 0, "disagree": 0, "too_close_to_tell": 1}}, "all methods": {"on_each_member's_sign": {"agree": 2, "disagree": 0}, "on_each_pair's_order": {"agree": 0, "disagree": 0, "too_close_to_tell": 1}}, "HSE06-D3(BJ) against r²SCAN+rVV10": {"on_each_member's_sign": {"agree": 2, "disagree": 0}, "on_each_pair's_order": {"agree": 0, "disagree": 0, "too_close_to_tell": 1}, "mean_difference": 0.005, "mean_absolute_difference_as_percent_of_the_mean_size": 7.3, "mean_absolute_difference_in_changes_between_members_as_percent_of_their_mean_size": null}, "rev-vdW-DF2 against r²SCAN+rVV10": {"on_each_member's_sign": {"agree": 2, "disagree": 0}, "on_each_pair's_order": {"agree": 0, "disagree": 0, "too_close_to_tell": 1}, "mean_difference": 0.025, "mean_absolute_difference_as_percent_of_the_mean_size": 12.2, "mean_absolute_difference_in_changes_between_members_as_percent_of_their_mean_size": null}, "ωB97M-V against r²SCAN+rVV10": {"on_each_member's_sign": {"agree": 2, "disagree": 0}, "on_each_pair's_order": {"agree": 0, "disagree": 0, "too_close_to_tell": 1}, "mean_difference": 0.025, "mean_absolute_difference_as_percent_of_the_mean_size": 12.2, "mean_absolute_difference_in_changes_between_members_as_percent_of_their_mean_size": null}, "RPBE against r²SCAN+rVV10": {"on_each_member's_sign": {"agree": 2, "disagree": 0}, "on_each_pair's_order": {"agree": 0, "disagree": 0, "too_close_to_tell": 1}, "mean_difference": -0.005, "mean_absolute_difference_as_percent_of_the_mean_size": 2.4, "mean_absolute_difference_in_changes_between_members_as_percent_of_their_mean_size": null}}}, {"quantity": "the largest rise on the whole way from the reactants to the products, any desorption included, in eV", "methods_and_checks": ["Plane-wave PAW DFT on slabs in the DFT code, with no zero-point terms. A learned potential proposed the structures, r²SCAN+rVV10 converged them, and any other method is a single point on those. This sort of step missed our check against measurements. Against 3 measured activation energies of hydrides' and HCl's sticking on Si(001) and Ge(001), with zero-point terms added and the lowest of our mechanisms for each, r²SCAN+rVV10 was off by 0.33 eV on average (98% of their mean size), and too low in each. On the same structures the error was 0.26 eV (77%) in HSE06-D3(BJ), 0.21 eV (62%) in rev-vdW-DF2, 0.19 eV (57%) in RPBE. An apparent activation energy of sticking is only a rough measure of the saddle's energy from the gas. RPBE has no dispersion term, so can put a state that dispersion binds, as it does a large adsorbed molecule, far too high. The methods' agreement is therefore also counted without it."], "members": [{"member": "at two bonded surface atoms (bare Al and bare As)", "note": "No saddle was found.", "r²SCAN+rVV10": 0.0}, {"member": "at two bonded surface atoms (bare Ga and bare As)", "note": "A path with no barrier was found. The rise from the adsorbed complex is unknown."}, {"member": "at two bonded surface atoms (bare Ga and bare Bi)", "note": "Its own record lists a doubt.", "r²SCAN+rVV10": 0.19, "HSE06-D3(BJ)": 0.18, "rev-vdW-DF2": 0.21, "RPBE": 0.62, "ωB97M-V": 0.23}, {"member": "at two bonded surface atoms (bare Ga and bare N)", "note": "A path with no barrier was found. The rise from the adsorbed complex is unknown."}, {"member": "at two bonded surface atoms (bare Ga and bare P)", "note": "A path with no barrier was found. The rise from the adsorbed complex is unknown."}, {"member": "at two bonded surface atoms (bare Ga and bare Sb)", "r²SCAN+rVV10": 0.22, "HSE06-D3(BJ)": 0.24, "rev-vdW-DF2": 0.25, "RPBE": 0.5, "ωB97M-V": 0.23}, {"member": "at two bonded surface atoms (bare In and bare As)", "note": "No path was found."}], "agreement": {"margin": 0.03, "all methods but RPBE": {"on_each_member's_sign": {"agree": 2, "disagree": 0}, "on_each_pair's_order": {"agree": 0, "disagree": 0, "too_close_to_tell": 1}}, "all methods": {"on_each_member's_sign": {"agree": 2, "disagree": 0}, "on_each_pair's_order": {"agree": 0, "disagree": 1}}, "HSE06-D3(BJ) against r²SCAN+rVV10": {"on_each_member's_sign": {"agree": 2, "disagree": 0}, "on_each_pair's_order": {"agree": 0, "disagree": 0, "too_close_to_tell": 1}, "mean_difference": 0.005, "mean_absolute_difference_as_percent_of_the_mean_size": 7.3, "mean_absolute_difference_in_changes_between_members_as_percent_of_their_mean_size": null}, "rev-vdW-DF2 against r²SCAN+rVV10": {"on_each_member's_sign": {"agree": 2, "disagree": 0}, "on_each_pair's_order": {"agree": 0, "disagree": 0, "too_close_to_tell": 1}, "mean_difference": 0.025, "mean_absolute_difference_as_percent_of_the_mean_size": 12.2, "mean_absolute_difference_in_changes_between_members_as_percent_of_their_mean_size": null}, "ωB97M-V against r²SCAN+rVV10": {"on_each_member's_sign": {"agree": 2, "disagree": 0}, "on_each_pair's_order": {"agree": 0, "disagree": 0, "too_close_to_tell": 1}, "mean_difference": 0.025, "mean_absolute_difference_as_percent_of_the_mean_size": 12.2, "mean_absolute_difference_in_changes_between_members_as_percent_of_their_mean_size": null}, "RPBE against r²SCAN+rVV10": {"on_each_member's_sign": {"agree": 2, "disagree": 0}, "on_each_pair's_order": {"agree": 0, "disagree": 0, "too_close_to_tell": 1}, "mean_difference": 0.355, "mean_absolute_difference_as_percent_of_the_mean_size": 173.2, "mean_absolute_difference_in_changes_between_members_as_percent_of_their_mean_size": null}}}, {"quantity": "the saddle's energy from the gas, in eV", "methods_and_checks": ["Plane-wave PAW DFT on slabs in the DFT code, with no zero-point terms. A learned potential proposed the structures, r²SCAN+rVV10 converged them, and any other method is a single point on those. This sort of step missed our check against measurements. Against 3 measured activation energies of hydrides' and HCl's sticking on Si(001) and Ge(001), with zero-point terms added and the lowest of our mechanisms for each, r²SCAN+rVV10 was off by 0.33 eV on average (98% of their mean size), and too low in each. On the same structures the error was 0.26 eV (77%) in HSE06-D3(BJ), 0.21 eV (62%) in rev-vdW-DF2, 0.19 eV (57%) in RPBE. An apparent activation energy of sticking is only a rough measure of the saddle's energy from the gas. RPBE has no dispersion term, so can put a state that dispersion binds, as it does a large adsorbed molecule, far too high. The methods' agreement is therefore also counted without it."], "members": [{"member": "at two bonded surface atoms (bare Al and bare As)", "note": "A path with no barrier was found."}, {"member": "at two bonded surface atoms (bare Ga and bare As)", "note": "A path with no barrier was found."}, {"member": "at two bonded surface atoms (bare Ga and bare Bi)", "note": "Its own record lists a doubt.", "r²SCAN+rVV10": -0.41, "HSE06-D3(BJ)": -0.55, "rev-vdW-DF2": -0.21, "RPBE": 0.62, "ωB97M-V": -0.41}, {"member": "at two bonded surface atoms (bare Ga and bare N)", "note": "A path with no barrier was found."}, {"member": "at two bonded surface atoms (bare Ga and bare P)", "note": "A path with no barrier was found."}, {"member": "at two bonded surface atoms (bare Ga and bare Sb)", "r²SCAN+rVV10": -0.65, "HSE06-D3(BJ)": -0.79, "rev-vdW-DF2": -0.4, "RPBE": 0.5, "ωB97M-V": -0.63}, {"member": "at two bonded surface atoms (bare In and bare As)", "note": "No path was found."}], "agreement": {"margin": 0.03, "all methods but RPBE": {"on_each_member's_sign": {"agree": 2, "disagree": 0}, "on_each_pair's_order": {"agree": 1, "disagree": 0}}, "all methods": {"on_each_member's_sign": {"agree": 0, "disagree": 2}, "on_each_pair's_order": {"agree": 1, "disagree": 0}}, "HSE06-D3(BJ) against r²SCAN+rVV10": {"on_each_member's_sign": {"agree": 2, "disagree": 0}, "on_each_pair's_order": {"agree": 1, "disagree": 0}, "mean_difference": -0.14, "mean_absolute_difference_as_percent_of_the_mean_size": 26.4, "mean_absolute_difference_in_changes_between_members_as_percent_of_their_mean_size": 0.0}, "rev-vdW-DF2 against r²SCAN+rVV10": {"on_each_member's_sign": {"agree": 2, "disagree": 0}, "on_each_pair's_order": {"agree": 1, "disagree": 0}, "mean_difference": 0.225, "mean_absolute_difference_as_percent_of_the_mean_size": 42.5, "mean_absolute_difference_in_changes_between_members_as_percent_of_their_mean_size": 20.8}, "ωB97M-V against r²SCAN+rVV10": {"on_each_member's_sign": {"agree": 2, "disagree": 0}, "on_each_pair's_order": {"agree": 1, "disagree": 0}, "mean_difference": 0.01, "mean_absolute_difference_as_percent_of_the_mean_size": 1.9, "mean_absolute_difference_in_changes_between_members_as_percent_of_their_mean_size": 8.3}, "RPBE against r²SCAN+rVV10": {"on_each_member's_sign": {"agree": 0, "disagree": 2}, "on_each_pair's_order": {"agree": 1, "disagree": 0}, "mean_difference": 1.09, "mean_absolute_difference_as_percent_of_the_mean_size": 205.7, "mean_absolute_difference_in_changes_between_members_as_percent_of_their_mean_size": 50.0}}}, {"quantity": "the reaction energy, in eV", "methods_and_checks": ["Plane-wave PAW DFT on slabs in the DFT code, with no zero-point terms. A learned potential proposed the structures, r²SCAN+rVV10 converged them, and any other method is a single point on those. This sort of step missed our check against measurements. Against 3 measured activation energies of hydrides' and HCl's sticking on Si(001) and Ge(001), with zero-point terms added and the lowest of our mechanisms for each, r²SCAN+rVV10 was off by 0.33 eV on average (98% of their mean size), and too low in each. On the same structures the error was 0.26 eV (77%) in HSE06-D3(BJ), 0.21 eV (62%) in rev-vdW-DF2, 0.19 eV (57%) in RPBE. An apparent activation energy of sticking is only a rough measure of the saddle's energy from the gas. RPBE has no dispersion term, so can put a state that dispersion binds, as it does a large adsorbed molecule, far too high. The methods' agreement is therefore also counted without it."], "members": [{"member": "at two bonded surface atoms (bare Al and bare As)", "r²SCAN+rVV10": -1.69, "HSE06-D3(BJ)": -1.91, "rev-vdW-DF2": -1.45, "RPBE": -0.41, "ωB97M-V": -1.76}, {"member": "at two bonded surface atoms (bare Ga and bare As)", "note": "Its own record lists a doubt. A deeper minimum, in which a bond had already parted, isn't counted.", "r²SCAN+rVV10": -1.41, "HSE06-D3(BJ)": -1.64, "rev-vdW-DF2": -1.14, "RPBE": -0.08, "ωB97M-V": -1.48}, {"member": "at two bonded surface atoms (bare Ga and bare Bi)", "note": "Its own record lists a doubt.", "r²SCAN+rVV10": -1.11, "HSE06-D3(BJ)": -1.31, "rev-vdW-DF2": -0.88, "RPBE": 0.01, "ωB97M-V": -1.05}, {"member": "at two bonded surface atoms (bare Ga and bare N)", "note": "Its own record lists a doubt.", "r²SCAN+rVV10": -1.85, "HSE06-D3(BJ)": -2.0, "rev-vdW-DF2": -1.55, "RPBE": -0.47, "ωB97M-V": -1.96}, {"member": "at two bonded surface atoms (bare Ga and bare P)", "note": "Its own record lists a doubt. A deeper minimum, in which a bond had already parted, isn't counted.", "r²SCAN+rVV10": -1.58, "HSE06-D3(BJ)": -1.8, "rev-vdW-DF2": -1.33, "RPBE": -0.26, "ωB97M-V": -1.64}, {"member": "at two bonded surface atoms (bare Ga and bare Sb)", "r²SCAN+rVV10": -1.2, "HSE06-D3(BJ)": -1.44, "rev-vdW-DF2": -0.95, "RPBE": 0.07, "ωB97M-V": -1.28}, {"member": "at two bonded surface atoms (bare In and bare As)", "note": "Its own record lists a doubt.", "r²SCAN+rVV10": -1.16, "HSE06-D3(BJ)": -1.38, "rev-vdW-DF2": -0.92, "RPBE": 0.09, "ωB97M-V": -1.26}], "agreement": {"margin": 0.03, "all methods but RPBE": {"on_each_member's_sign": {"agree": 7, "disagree": 0}, "on_each_pair's_order": {"agree": 20, "disagree": 0, "too_close_to_tell": 1}}, "all methods": {"on_each_member's_sign": {"agree": 4, "disagree": 2, "too_close_to_tell": 1}, "on_each_pair's_order": {"agree": 18, "disagree": 2, "too_close_to_tell": 1}}, "HSE06-D3(BJ) against r²SCAN+rVV10": {"on_each_member's_sign": {"agree": 7, "disagree": 0}, "on_each_pair's_order": {"agree": 21, "disagree": 0}, "mean_difference": -0.211, "mean_absolute_difference_as_percent_of_the_mean_size": 14.8, "mean_absolute_difference_in_changes_between_members_as_percent_of_their_mean_size": 9.0}, "rev-vdW-DF2 against r²SCAN+rVV10": {"on_each_member's_sign": {"agree": 7, "disagree": 0}, "on_each_pair's_order": {"agree": 20, "disagree": 0, "too_close_to_tell": 1}, "mean_difference": 0.254, "mean_absolute_difference_as_percent_of_the_mean_size": 17.8, "mean_absolute_difference_in_changes_between_members_as_percent_of_their_mean_size": 7.7}, "ωB97M-V against r²SCAN+rVV10": {"on_each_member's_sign": {"agree": 7, "disagree": 0}, "on_each_pair's_order": {"agree": 20, "disagree": 0, "too_close_to_tell": 1}, "mean_difference": -0.0614, "mean_absolute_difference_as_percent_of_the_mean_size": 5.5, "mean_absolute_difference_in_changes_between_members_as_percent_of_their_mean_size": 16.4}, "RPBE against r²SCAN+rVV10": {"on_each_member's_sign": {"agree": 4, "disagree": 2, "too_close_to_tell": 1}, "on_each_pair's_order": {"agree": 18, "disagree": 2, "too_close_to_tell": 1}, "mean_difference": 1.28, "mean_absolute_difference_as_percent_of_the_mean_size": 89.5, "mean_absolute_difference_in_changes_between_members_as_percent_of_their_mean_size": 27.0}}}, {"quantity": "the adsorption energy, in eV", "methods_and_checks": ["Plane-wave PAW DFT on slabs in the DFT code, with no zero-point terms. A learned potential proposed the structures, r²SCAN+rVV10 converged them, and any other method is a single point on those. This sort of step missed our check against measurements. Against 3 measured activation energies of hydrides' and HCl's sticking on Si(001) and Ge(001), with zero-point terms added and the lowest of our mechanisms for each, r²SCAN+rVV10 was off by 0.33 eV on average (98% of their mean size), and too low in each. On the same structures the error was 0.26 eV (77%) in HSE06-D3(BJ), 0.21 eV (62%) in rev-vdW-DF2, 0.19 eV (57%) in RPBE. An apparent activation energy of sticking is only a rough measure of the saddle's energy from the gas. RPBE has no dispersion term, so can put a state that dispersion binds, as it does a large adsorbed molecule, far too high. The methods' agreement is therefore also counted without it."], "members": [{"member": "at two bonded surface atoms (bare Ga and bare As)", "note": "Its own record lists a doubt. A deeper minimum, in which a bond had already parted, isn't counted.", "r²SCAN+rVV10": -0.98, "HSE06-D3(BJ)": -1.14, "rev-vdW-DF2": -0.76, "RPBE": 0.22, "ωB97M-V": -0.97}, {"member": "at two bonded surface atoms (bare Ga and bare Bi)", "note": "Its own record lists a doubt.", "r²SCAN+rVV10": -0.6, "HSE06-D3(BJ)": -0.73, "rev-vdW-DF2": -0.37, "RPBE": 0.6, "ωB97M-V": -0.56}, {"member": "at two bonded surface atoms (bare Ga and bare N)", "note": "Its own record lists a doubt.", "r²SCAN+rVV10": -0.97, "HSE06-D3(BJ)": -1.12, "rev-vdW-DF2": -0.75, "RPBE": 0.18, "ωB97M-V": -0.96}, {"member": "at two bonded surface atoms (bare Ga and bare P)", "note": "Its own record lists a doubt. A deeper minimum, in which a bond had already parted, isn't counted.", "r²SCAN+rVV10": -1.09, "HSE06-D3(BJ)": -1.25, "rev-vdW-DF2": -0.88, "RPBE": 0.14, "ωB97M-V": -1.06}, {"member": "at two bonded surface atoms (bare Ga and bare Sb)", "r²SCAN+rVV10": -0.87, "HSE06-D3(BJ)": -1.03, "rev-vdW-DF2": -0.64, "RPBE": 0.29, "ωB97M-V": -0.86}, {"member": "at two bonded surface atoms (bare In and bare As)", "note": "Its own record lists a doubt.", "r²SCAN+rVV10": -0.97, "HSE06-D3(BJ)": -1.14, "rev-vdW-DF2": -0.74, "RPBE": 0.24, "ωB97M-V": -0.96}], "agreement": {"margin": 0.03, "all methods but RPBE": {"on_each_member's_sign": {"agree": 6, "disagree": 0}, "on_each_pair's_order": {"agree": 12, "disagree": 0, "too_close_to_tell": 3}}, "all methods": {"on_each_member's_sign": {"agree": 0, "disagree": 6}, "on_each_pair's_order": {"agree": 12, "disagree": 0, "too_close_to_tell": 3}}, "HSE06-D3(BJ) against r²SCAN+rVV10": {"on_each_member's_sign": {"agree": 6, "disagree": 0}, "on_each_pair's_order": {"agree": 12, "disagree": 0, "too_close_to_tell": 3}, "mean_difference": -0.155, "mean_absolute_difference_as_percent_of_the_mean_size": 17.0, "mean_absolute_difference_in_changes_between_members_as_percent_of_their_mean_size": 8.3}, "rev-vdW-DF2 against r²SCAN+rVV10": {"on_each_member's_sign": {"agree": 6, "disagree": 0}, "on_each_pair's_order": {"agree": 12, "disagree": 0, "too_close_to_tell": 3}, "mean_difference": 0.223, "mean_absolute_difference_as_percent_of_the_mean_size": 24.5, "mean_absolute_difference_in_changes_between_members_as_percent_of_their_mean_size": 5.0}, "ωB97M-V against r²SCAN+rVV10": {"on_each_member's_sign": {"agree": 6, "disagree": 0}, "on_each_pair's_order": {"agree": 12, "disagree": 0, "too_close_to_tell": 3}, "mean_difference": 0.0183, "mean_absolute_difference_as_percent_of_the_mean_size": 2.0, "mean_absolute_difference_in_changes_between_members_as_percent_of_their_mean_size": 7.6}, "RPBE against r²SCAN+rVV10": {"on_each_member's_sign": {"agree": 0, "disagree": 6}, "on_each_pair's_order": {"agree": 12, "disagree": 0, "too_close_to_tell": 3}, "mean_difference": 1.19, "mean_absolute_difference_as_percent_of_the_mean_size": 130.5, "mean_absolute_difference_in_changes_between_members_as_percent_of_their_mean_size": 19.8}}}]}